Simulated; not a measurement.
{"material": "amorphous Al₈₃Lu₁₂Si₅ oxide", "nominal_atomic_percent": {"Al": 32.87, "Lu": 4.75, "O": 60.4, "Si": 1.98}, "how_its_cells_were_made": "The learned potential PET-MAD-S 1.6 cooled 6 melts of about 101 atoms (starting temperature 3100 to 3400 K) at 68 to 76 K/ps, with its pressure corrected to DFT's, to 45% of their starting temperature, and then to 300 K in a few ps. VASP, in r²SCAN+rVV10 without spin, then relaxed each glass's atoms and volume at 0 K. Springs kept the hot anions from pairing. So fast a quench leaves more disorder than a real glass has, and the composition may really crystallise or unmix.", "cell": "Number 2 of 6. One cell's values scatter about the glass's.", "atoms_in_the_cell": {"Al": 33, "Lu": 5, "O": 61, "Si": 2}, "structure": {"method": "A learned potential's quench, last relaxed in r²SCAN+rVV10 by our DFT code.", "cubic_cell_side_angstrom": 10.569, "positions_angstrom": {"Al": [[3.37, 4.77, 0.38], [5.03, 9.41, 4.74], [5.91, 4.39, 1.47], [5.66, 6.79, 10.36], [0.89, 7.35, 4.93], [7.36, 3.71, 8.66], [5.92, 7.6, 2.68], [4.82, 7.87, 7.48], [8.08, 2.32, 1.47], [5.67, 1.52, 3.17], [7.64, 5.71, 3.54], [3.58, 2.05, 1.77], [10.07, 9.05, 3.1], [6.9, 3.13, 5.42], [2.45, 2.52, 9.41], [2.19, 8.08, 7.43], [4.91, 9.64, 1.05], [3.59, 0.21, 8.03], [7.96, 8.75, 0.77], [5.11, 2.7, 7.95], [10.1, 4.39, 2.11], [8.53, 5.49, 0.31], [8.34, 0.44, 6.76], [6.6, 0.86, 9.63], [7.89, 7.26, 8.9], [2.01, 9.97, 4.67], [10.48, 8.34, 10.33], [0.72, 5.82, 10.07], [8.24, 8.03, 5.45], [10.42, 3.44, 8.25], [0.75, 1.35, 6.56], [10.24, 6.75, 7.74], [2.38, 4.73, 3.61]], "Lu": [[3.44, 2.12, 5.39], [2.68, 7.55, 2.09], [2.24, 4.94, 7.1], [0.75, 1.89, 3.02], [9.56, 0.75, 9.41]], "O": [[1.14, 7.24, 0.54], [2.32, 5.2, 9.67], [6.41, 3.58, 7.1], [3.41, 6.75, 7.27], [7.93, 1.08, 0.26], [4.51, 8.28, 3.47], [1.93, 1.1, 1.4], [1.07, 0.9, 4.87], [7.43, 1.68, 2.98], [7.27, 7.37, 4.1], [1.28, 9.17, 3.24], [3.65, 10.52, 4.77], [9.6, 6.81, 9.67], [0.76, 4.07, 3.25], [4.78, 7.68, 1.01], [8.0, 1.63, 5.45], [6.28, 10.53, 4.1], [9.55, 8.6, 1.49], [0.7, 6.38, 6.34], [2.32, 0.88, 7.06], [0.72, 2.36, 9.34], [2.84, 2.57, 3.3], [8.84, 2.84, 8.57], [8.15, 9.79, 5.52], [6.0, 7.4, 8.73], [7.59, 0.46, 8.27], [3.06, 9.39, 0.81], [9.82, 7.93, 4.5], [6.62, 9.08, 1.82], [7.39, 7.04, 0.3], [6.16, 5.79, 2.53], [5.09, 5.14, 0.06], [8.89, 5.65, 2.29], [5.61, 8.55, 6.12], [7.7, 4.42, 4.64], [8.61, 7.36, 7.16], [4.89, 1.12, 7.32], [3.56, 9.06, 8.03], [0.62, 10.04, 10.33], [9.69, 2.67, 1.92], [3.44, 3.26, 8.08], [9.27, 0.03, 3.41], [2.95, 4.27, 5.25], [7.72, 5.33, 9.16], [1.73, 8.69, 5.82], [5.47, 10.24, 10.07], [5.43, 2.43, 4.72], [3.12, 5.3, 2.02], [2.89, 0.76, 9.6], [0.79, 7.97, 8.47], [8.66, 9.04, 9.72], [1.87, 6.49, 3.82], [0.65, 3.09, 6.73], [0.21, 5.14, 8.38], [10.01, 0.5, 7.29], [4.62, 0.59, 2.04], [10.22, 4.75, 0.4], [3.23, 3.03, 0.32], [7.52, 3.94, 0.89], [6.11, 2.59, 9.39], [5.21, 2.95, 2.07]], "Si": [[2.09, 10.53, 0.26], [7.88, 0.45, 4.19]]}}, "density": {"method": "The volume that VASP's r²SCAN+rVV10 gave after the learned potential's quench.", "known_error": "It was 4% from the measured density (root mean square) in 45 oxide glasses and dense films.", "g_per_cm3": 3.93}, "thermal_conductivity": {"method": "Calculated by the harmonic theory of Allen and Feldman, in r²SCAN+rVV10 without spin, by our plane-wave PAW DFT code. That relaxed the cell's atoms again at its volume, to 0.003 eV/Å, and found its force constants by perturbation theory, at 500 eV and Γ. They were interpolated to 4×4×4 wavevectors, with the long-ranged forces of the Born charges. A mode's diffusivity sums its couplings to the others by the heat flux, and we gave that sum's delta function a Gaussian's standard deviation of 1.4 meV, which is four spacings of the lower half of the modes. The modes have Bose–Einstein statistics, and the structure is frozen at every temperature. Anharmonicity, the long free paths of sound waves, any electrons' heat and a film's interfaces are left out.", "known_error": "It usually reads low, and it failed its check on films. For about 55 bulk oxide glasses at room temperature, it gave a median 0.8 of the measured value, and 0.65 to 1.1 for eight in ten. About a quarter of those were measured as diffusivities, which we multiplied by our own heat capacities. For 19 oxide and nitride films the median was 0.8 too, but that range was 0.5 to 1.6, and it predicted the changes between one laboratory's films no better than assuming none. In–Zn and In–Ga–Zn oxides read 0.45 to 0.75, and no oxide of Hf or Zr could be checked. Other temperatures are nearly unchecked, and the cold values can be much lower still, as Si₃N₄'s was at 100 K.", "at_300_k_w_per_m_k": 1.11, "along_x_y_and_z_at_300_k_w_per_m_k": [1.19, 1.08, 1.07], "by_temperature_w_per_m_k": {"100 K": 0.438, "150 K": 0.683, "200 K": 0.871, "250 K": 1.01, "300 K": 1.11, "400 K": 1.25, "500 K": 1.33, "600 K": 1.37}}, "dielectric_response": {"method": "Perturbation theory in r²SCAN+rVV10 by our DFT code, on a shifted 2×2×2 mesh, with the ions' part from the harmonic modes at Γ. One soft mode can dominate that part in a cell.", "known_error": "These weren't themselves checked against measurements. In 356 oxide cells both constants were a median 2% above those of a method in VASP, whose static constant erred by about 25% against measured oxides. That one was 1.6 to 1.8 times too high for five of nine films with much La or Zr, and only 0.4 to 0.6 of the four highest measured constants, those of Nb₂O₅, SrTa₂O₆, LaLuO₃ and a bismuth borate.", "electronic_dielectric_constant": 2.84, "static_dielectric_constant": 9.03, "mean_born_charges_e": {"Al": 2.71, "Lu": 3.48, "O": -1.86, "Si": 3.4}}, "run_times": ["r²SCAN+rVV10 relaxation, perturbation theory with a field and Allen–Feldman sums in our DFT code (101 atoms): 361 s on 16 vCPUs (AMD EPYC)."]}